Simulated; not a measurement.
{"formula": "K2PdS8O26", "space_group": "P-1", "property": "spin–orbit splittings at the band edges", "method": {"name": "r²SCAN with spin–orbit coupling", "program": "dft", "known_error": "In our tests on 11 semiconductors with no atom heavier than tellurium, r²SCAN's split-off energies were typically 5% under the measured ones (in Carrier and Wei, arXiv:cond-mat/0403409), while its gaps are usually too narrow, and its spin splittings have had only one test against measurement (Sakano et al., arXiv:1205.3005)."}, "notes": ["The bands, and so the gap, were made self-consistent with spin–orbit coupling, with no atom moved.", "The crystal has an inversion, which with time reversal keeps every level twofold, so no band's spins are split.", "Coordinates of k are in the reciprocal axes of the conventional cell.", "The remaining notes are on the crystal's structure and ground state.", "In our tests on compounds of Rh, Ir, Pd, Pt or Au with oxygen or a halogen, the gap in r²SCAN was typically 30 to 50% narrower than HSE06's, which may itself be too wide."], "caution": "The crystal's structure or ground state is in some doubt; see the notes after the results.", "structure": {"cell": {"a": 7.427, "b": 8.743, "c": 8.993, "alpha": 79.04, "beta": 90.18, "gamma": 71.87}, "sites": [["K", "2i", 0.3737, 0.7329, 0.6461], ["Pd", "1a", 0, 0, 0], ["S", "2i", 0.1292, 0.6838, 0.2725], ["S", "2i", 0.1706, 0.1741, 0.2048], ["S", "2i", 0.2784, 0.2205, 0.6884], ["S", "2i", 0.3752, 0.3071, 0.9675], ["O", "2i", 0.0207, 0.7535, 0.7623], ["O", "2i", 0.083, 0.3573, 0.6822], ["O", "2i", 0.089, 0.7616, 0.1097], ["O", "2i", 0.149, 0.7863, 0.373], ["O", "2i", 0.1937, 0.3291, 0.0588], ["O", "2i", 0.2041, 0.0348, 0.1252], ["O", "2i", 0.2538, 0.5194, 0.2939], ["O", "2i", 0.2574, 0.071, 0.6653], ["O", "2i", 0.3219, 0.1457, 0.3146], ["O", "2i", 0.3547, 0.46, 0.87], ["O", "2i", 0.3505, 0.1766, 0.8672], ["O", "2i", 0.4009, 0.2956, 0.605], ["O", "2i", 0.4578, 0.7813, 0.9375]], "relaxed_in": "r²SCAN", "starting_structure": "a calculated one from the Materials Project"}, "values": {"r²SCAN_gap_without_the_coupling_eV": 2.07, "r²SCAN_gap_with_the_coupling_eV": 2.03, "valence_top_at": "near k = (−0.42, 0.33, 0.25)", "conduction_bottom_at": "near k = (0.42, 0.5, 0.42)", "valence_spin_splitting_meV": 0, "valence_spin_splitting_coefficient_α_eV_Å": 0, "conduction_spin_splitting_meV": 0, "conduction_spin_splitting_coefficient_α_eV_Å": 0}, "ground_state": {"method": "r²SCAN", "program": "dft", "energy_above_hull_meV_per_atom": 0, "magnetic_order": "none"}, "notes_on_the_results": {"notes": ["Without the coupling, the valence edge at the zone-boundary point k = (0.5, 0.5, 0.5) has three levels within 481 meV. With it, the second pair of levels there lies 381 meV lower than the first, and the third 629 meV lower. The closest fit to one threefold level has a split-off energy of 307 meV. That doesn't count as a value, since levels so far apart may be unrelated, and fit by chance.", "Without the coupling, the conduction edge isn't a threefold level that lies clear of the other bands, so it gets no split-off energy.", "The remaining notes are on the crystal's structure and ground state.", "The crystal's relaxation moved far from the starting structure."]}, "run_times": {"this_property": ["r²SCAN+SOC single point with band energies (37 atoms, 18 k-points, with a search for the band edges over many further k-points): 38 s on 16 vCPUs (AMD EPYC)."]}}